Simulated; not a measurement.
{"formula": "Fe4Co8AlSi3", "space_group": "R-3m", "property": "relaxed structure and formation energy", "method": {"name": "r²SCAN", "program": "dft", "known_error": "On magnetic metals in our tests, it missed measured formation enthalpies by 0.08 eV per atom and volumes by 2% on average. Its competing phases and elements may have used any of our builds. Put on one zero, their energies agreed within 0.13 meV per atom in nine of ten, but about one magnetic run in fifty ended in another state."}, "notes": ["A learned potential took the relaxation's first steps, and DFT finished it. No distortion of lower symmetry was looked for, except any that an order of spins or orbitals brings, so the crystal may be unstable against one.", "The hull is built from a list of measured and predicted phases of these elements, in the same method. Most of those were relaxed by a learned potential and then loosely by DFT, which in a few left the potential's cell as it was.", "In our tests the cohesive energies of 22 transition metals missed by 0.4 eV per atom on average, and a compound carries its elements' errors in proportion.", "The states at the Fermi level are averaged over about 0.1 eV.", "A label such as Fe1 counts that element's sites, in the structure's order.", "Our list of phases has no other structure of this formula, so none was compared.", "r²SCAN puts the magnetic metals Cr, Fe and Co too low in energy beside many of their compounds, so one that has been made can seem unstable, most of all where that element is among its competing phases. In our tests, the formation energies of CoSb, Co₂P, Zr₂Co, HfCo₂, FeGe, FeSi and Cr₃Si lay about 0.1 to 0.2 eV per atom above measured ones, but those of Pt's alloys with Cr or Fe (CrPt₃, FePt, FePt₃ and Fe₃Pt) lay about as far below.", "r²SCAN can give a metal moments that are too large, or that the real one lacks, and can choose the wrong order."], "values": {"formation_energy_eV_per_atom": -0.424, "energy_above_hull_meV_per_atom": 0, "cohesive_energy_eV_per_atom": 5.05, "band_gap_eV": 0.0, "states_at_fermi_level_per_eV_per_atom": 0.15, "unenhanced_sommerfeld_coefficient_mJ_per_K2_per_mol_of_atoms": 0.36, "density_g_per_cm3": 7.57, "volume_Å3_per_atom": 11.06, "magnetic_order": "ferromagnetic", "kind_of_order_is_decided_in_this_method": true, "net_moment_μB_per_formula_unit": 23.0, "dimensions_of_bonding": 3, "is_polar": false, "nearest_neighbours_Å": {"Fe–Co": 2.38, "Co–Si": 2.39, "Co–Al": 2.45}, "neighbours": {"Fe1": "8 Co (1 at 2.38, 1 at 2.42 and 6 at 2.43 Å) and 6 Si (3 at 2.80 and 3 at 2.81 Å)", "Fe2": "8 Co (3 at 2.42, 4 at 2.45 and 1 at 2.48 Å), 3 Al at 2.81 Å and 3 Si at 2.81 Å", "Co1": "4 Fe (1 at 2.38 and 3 at 2.45 Å), 3 Si at 2.41 Å, 1 Al at 2.49 Å and 6 Co (3 at 2.78 and 3 at 2.81 Å)", "Co2 and Co4": "4 Fe at 2.42 to 2.45 Å, 4 Si at 2.41 to 2.44 Å and 6 Co at 2.78 to 2.81 Å", "Co3": "1 Si at 2.39 Å, 4 Fe (3 at 2.42 and 1 at 2.48 Å), 3 Al at 2.45 Å and 6 Co (3 at 2.81 and 3 at 2.86 Å)", "Al": "8 Co (6 at 2.45 and 2 at 2.49 Å) and 6 Fe at 2.81 Å", "Si1 and Si2": "8 Co at 2.39 to 2.44 Å and 6 Fe at 2.80 to 2.81 Å"}, "shortest_distances_of_other_pairs_Å": {"Fe–Fe": 3.95, "Si–Si": 3.97, "Al–Al": 3.97, "Al–Si": 3.97}, "lowest_mixture_of_other_formulas": [{"formula": "Co2FeSi", "space_group": "Fm-3m", "share_of_atoms": 0.5, "formation_energy_eV_per_atom": -0.416, "structure_is_from": "the Materials Project"}, {"formula": "Fe2Co4AlSi", "space_group": "R-3m", "share_of_atoms": 0.5, "formation_energy_eV_per_atom": -0.427, "structure_is_by_analogy": true}], "energy_above_that_mixture_meV_per_atom": -3}, "structure": {"cell": {"a": 3.97, "c": 38.879}, "sites": [["Fe", "6c", 0, 0, 0.1253], ["Fe", "6c", 0, 0, 0.375], ["Co", "6c", 0, 0, 0.0641], ["Co", "6c", 0, 0, 0.1875], ["Co", "6c", 0, 0, 0.3113], ["Co", "6c", 0, 0, 0.438], ["Al", "3a", 0, 0, 0], ["Si", "3b", 0, 0, 0.5], ["Si", "6c", 0, 0, 0.2499]], "relaxed_in": "r²SCAN", "before_relaxation": {"source": "a guess, made by putting other elements into another crystal's structure, and relaxing or resizing it with learned potentials", "space_group": "R-3m", "cell": {"a": 3.968, "c": 38.883}, "sites": [["Fe", "6c", 0, 0, 0.1252], ["Fe", "6c", 0, 0, 0.3748], ["Co", "6c", 0, 0, 0.0639], ["Co", "6c", 0, 0, 0.1875], ["Co", "6c", 0, 0, 0.3113], ["Co", "6c", 0, 0, 0.4379], ["Al", "3a", 0, 0, 0], ["Si", "3b", 0, 0, 0.5], ["Si", "6c", 0, 0, 0.25]]}}, "notes_on_the_results": {"notes": ["The formation energy is relative to ferromagnetic bcc Fe, ferromagnetic fcc Co (lower in r²SCAN than its usual form), fcc Al and diamond Si.", "The relaxed crystal is itself among the listed phases, one built by analogy with a form of Fe₄Co₈GaSi₃."]}, "run_times": {"relaxation_and_ground_state": ["The learned potential PET-OMat, first guess at the structure, which DFT may not use (16 atoms): 10 s on 4 vCPUs (Intel Xeon).", "r²SCAN single point, 29 runs (16 atoms): from 10 s (196 k-points, light settings) to 81 s (196 k-points, spin-polarised, light settings) on 4 vCPUs (AMD EPYC), summing to 14 min.", "r²SCAN single point, 30 runs (spin-polarised): from 8 s (32 atoms, 100 k-points, light settings) to 66 s (64 atoms, 100 k-points, light settings) on 16 vCPUs (AMD EPYC), summing to 10 min.", "r²SCAN relaxation, 6 runs (spin-polarised): from 13 s (16 atoms, 256 k-points, 4 steps) to 2.5 min (32 atoms, 120 k-points, 6 steps) on 16 vCPUs (AMD EPYC), summing to 4.6 min.", "r²SCAN single point with band energies, 2 runs (16 atoms, 1,352 k-points, spin-polarised): 42 s (bands at 9 k-points) and 60 s (bands at 140 k-points) on 16 vCPUs (AMD EPYC).", "Together these used 5.3 vCPU-hours."]}}